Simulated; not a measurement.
{"formula": "Na2AgCuF8", "space_group": "P-1", "property": "Bader charges", "method": {"name": "r²SCAN, with Bader's analysis of the density", "program": "our DFT code", "known_error": "In our tests on over 100 crystals, our DFT code's and VASP's mean charges of an element differed by 0.01 e in the median, and by about 0.3 e at most, in perchlorates, where our DFT code's match a calculation with all the electrons."}, "notes": ["A Bader charge is not an oxidation state: in a salt it's usually smaller, and in an alloy it also counts how the atoms share the space.", "Our own script averages the atoms' charges, and gives any maximum of the density on a bond between two like atoms of a non-metal or metalloid to those atoms.", "The remaining notes are on the crystal's structure and ground state.", "In our tests on oxides and fluorides of Cu or Ag that is beyond divalent, the gap in r²SCAN was typically 45 to 65% narrower than HSE06's, which may itself be too wide."], "values": {"mean_charges_e": {"Na": 0.91, "Ag": 1.54, "Cu": 1.61, "F": -0.62}, "mean_basin_volumes_Å3": {"Na": 8.1, "Ag": 14.8, "Cu": 8.6, "F": 15.6}}, "structure": {"cell": {"a": 4.802, "b": 4.868, "c": 7.153, "alpha": 83.43, "beta": 84.18, "gamma": 84.32}, "sites": [["Na", "2i", 0.4988, 0.4978, 0.259], ["Ag", "1a", 0, 0, 0], ["Cu", "1b", 0, 0, 0.5], ["F", "2i", 0.1658, 0.1939, 0.3052], ["F", "2i", 0.1685, 0.194, 0.7733], ["F", "2i", 0.2854, 0.7436, 0.4954], ["F", "2i", 0.3095, 0.7185, 0.9963]], "relaxed_in": "r²SCAN", "starting_structure": "a calculated one from the Alexandria database"}, "ground_state": {"method": "r²SCAN", "program": "our DFT code", "energy_above_hull_meV_per_atom": 37, "magnetic_order": "none"}, "run_times": {"this_property": ["Our DFT code, r²SCAN single point with Bader charges (12 atoms, 240 k-points): 15 s on 16 vCPUs (Intel Xeon)."]}}